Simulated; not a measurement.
{"formula": "K4Y3NpS8", "space_group": "R-3m", "property": "magnetic ordering temperature, exchange couplings and magnons", "method": {"name": "r²SCAN+rVV10 fit to collinear orders' energies, with a classical Monte Carlo", "program": "The DFT code and UppASD 6.0.2", "known_error": "Our tests had too few crystals with such spins to give its error."}, "notes": ["These values belong to the calculated collinear order, which may well not be the real one, and another order would have others.", "The couplings are from the energies of collinear orders, with the relaxed crystal held. 6 runs were made, in cells of up to 32 atoms. The k-meshes have 24 to 36 points.", "The Curie–Weiss temperature is much rougher than an ordering temperature, and can have the wrong sign where couplings compete.", "With the same couplings, quantum spins S would have mean-field and Curie–Weiss temperatures (S + 1)/S times as large as these classical ones.", "The remaining notes are on the crystal's structure and ground state.", "A partly filled 5f shell has several states in r²SCAN, and a calculation can end in one that is up to 0.1 eV per atom above the lowest, with another gap and another ranking of the magnetic orders.", "The ground state's moments on neptunium are the spins alone, without the orbital moments that spin–orbit coupling brings. The real moments on neptunium, and their order, may be quite different, or they may vanish.", "r²SCAN puts the filled 5f levels of neptunium too high and the empty ones too low, so the real gap may be much wider than r²SCAN's.", "With spin–orbit coupling a gap in r²SCAN+rVV10 is usually too narrow, so it needn't be nearer the real one than the gap without.", "r²SCAN+rVV10 can choose the wrong magnetic order, or give one to a crystal that really has none."], "caution": "Some of these results are doubtful; see the notes after them.", "values": {"curie_temperature_K": null}, "structure": {"cell": {"a": 8.116, "c": 21.784}, "sites": [["K", "3a", 0, 0, 0], ["K", "9e", 0.5, 0, 0], ["Y", "9d", 0.5, 0, 0.5], ["Np", "3b", 0, 0, 0.5], ["S", "6c", 0, 0, 0.2347], ["S", "18h", 0.1638, 0.8362, 0.0982]], "relaxed_in": "r²SCAN+rVV10", "starting_structure": "a calculated one from the Alexandria database"}, "ground_state": {"method": "r²SCAN+rVV10", "program": "dft", "energy_above_hull_meV_per_atom": 2, "magnetic_order": "ferromagnetic", "kind_of_order_is_decided_in_this_method": false}, "notes_on_the_results": {"notes": ["The fit is too poor for any of the figures below to be given as a value. Such a misfit comes from couplings of more than two spins, from orbitals that are filled differently in different orders, or from longer couplings than could be fitted.", "They are fitted to E = −Σ J e·e over pairs of unit vectors, so a positive J favours parallel spins. There are 2 couplings, out to 8.6 Å, which take in those of longer bonds. Of the couplings, 1 is too small to tell from none, and taken as none. The fit misses the energies by 2.5 meV per spin, where those energies span 4.1 meV per spin. The spins are Np 4.0 μB, by the orders' net moments. Spin–orbit coupling is left out, and the functional describes the f moments of Np badly, so what follows may be far from the truth.", "The chief couplings in meV, each with the first atom's number of such neighbours: Np–Np −0.18 (6 at 8.64 Å).", "All of one atom's couplings add up to: Np −1.10 meV.", "Cooled in UppASD, the model ends in another collinear order, 1.1 meV per spin below this order. In that state the Np–Np pairs at 8.64 Å that are parallel in this order have a mean cosine of −1.00. The gain is under twice what the fit misses its own energies by, so it doesn't show which state is really lower.", "In a classical Monte Carlo (UppASD) the cooled state orders at 3.1 K, against 4.2 K in mean field. That state isn't the collinear order that was calculated. The order's stiffness depends on distant couplings, which stand in for all longer ones, so the Monte Carlo's figure is rough. The Curie–Weiss temperature is −4.2 K for these classical spins.", "The remaining notes are on the crystal's structure and ground state.", "The magnetic order is undecided, since the lowest states are too close to rank with confidence.", "The gap depends on the order: in r²SCAN+rVV10 and on the same k-points, another state, with opposed spins and no net moment, has a gap that is 0.09 eV wider."]}, "run_times": {"this_property": ["r²SCAN+rVV10 single point, 6 runs (32 atoms, spin-polarised): from 70 s to 5.7 min (both of those: 24 k-points) on 16 vCPUs, summing to 15 min.", "UppASD, classical Heisenberg Monte Carlo temperature scan with the model's ground state (1 spin and 3 couplings per cell, supercells of some thousands of spins): 20 s on 16 vCPUs (Intel Xeon).", "Together these used 4.0 vCPU-hours."]}}